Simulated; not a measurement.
{"formula": "Ti5Ge3", "space_group": "P6_3/mcm", "property": "relaxed structure and ground state", "method": {"name": "optB86b-vdW", "program": "VASP 6.6.1", "in_general": "The crystal is relaxed with density functional theory in VASP, a plane-wave PAW code, using optB86b-vdW, a nonlocal van der Waals functional, with spin. DFT starts from a learned potential's guess (PET-MAD or PET-OMat) where that lies near the starting structure, and from the starting structure too where the guess goes far. A few collinear magnetic orders are tried wherever a moment survives, and the relaxation keeps the starting symmetry unless such an order lowers it. All this is at 0 K, for perfectly ordered crystals, without zero-point energy, spin–orbit coupling or a Hubbard U. VASP gives the energies, forces and stresses, and our own optimiser moves the atoms and the cell, with the stress corrected for the finite cutoff."}, "values": {"volume_Å3_per_atom": 15.89, "density_g_per_cm3": 5.97, "formation_energy_eV_per_atom": -0.726, "band_gap_eV": 0.0, "magnetic_order": "none"}, "structure": {"cell": {"a": 7.534, "c": 5.172}, "sites": [["Ti", "4d", "1/3", "2/3", 0], ["Ti", "6g", 0.25, 0, 0.25], ["Ge", "6g", 0.6106, 0, 0.25]], "relaxed_in": "optB86b-vdW", "starting_structure": "a measured one from the Crystallography Open Database", "before_relaxation": {"space_group": "P6_3/mcm", "cell": {"a": 7.537, "c": 5.223}, "sites": [["Ti", "4d", "1/3", "2/3", 0], ["Ti", "6g", 0.23, 0, 0.25], ["Ge", "6g", 0.6, 0, 0.25]]}}, "measured": ["Measured at an unlisted temperature: a = 7.537 Å and c = 5.223 Å (Journal of Metals 3, 772, 1951; COD 1539020). The relaxed volume is 1.1% smaller. In the measured cell, the relaxed fractional coordinates put every atom within 0.16 Å of its measured place."], "notes_on_the_results": {"notes": ["Relaxed Ti₅Ge₃: space group P6_3/mcm, 16 atoms in the primitive cell, 15.89 Å³ per atom, 5.97 g/cm³", "Neighbours: Ti1 has 8 Ti (2 at 2.59 and 6 at 3.15 Å) and 6 Ge at 2.66 Å. Ti2 has 5 Ge (2 at 2.57, 1 at 2.72 and 2 at 2.79 Å) and 10 Ti (4 at 3.15, 4 at 3.20 and 2 at 3.26 Å). Ge has 9 Ti at 2.57 to 2.79 Å and 2 Ge at 3.08 Å.", "Formation energy: −0.726 eV per atom, from ω-Ti (space group P6/mmm; optB86b-vdW puts this form 11 meV per atom lower than hcp Ti) and Ge (space group Fd-3m).", "Magnetism: no moments. No lower state came from starting with parallel spins.", "Band gap (optB86b-vdW): none, so it is a metal. The density of states at the Fermi level, averaged over about 0.1 eV, is 0.61 per eV per atom."]}, "run_times": {"this_calculation": ["VASP, optB86b-vdW single point, 4 runs (16 atoms): from 94 s (150 k-points, spin-polarised, light settings) to 3.6 min (216 k-points) on 32 vCPUs, summing to 9.3 min.", "The learned potential PET-OMat, finite-difference Hessian to precondition DFT's relaxation, 2 runs (16 atoms): 9 to 11 s each on 4 vCPUs (AMD EPYC).", "VASP, optB86b-vdW relaxation, 2 runs (16 atoms): 6.0 min (96 k-points, 4 steps) and 14 min (216 k-points, 3 steps) on 32 vCPUs.", "VASP, optB86b-vdW single point with band energies (16 atoms, 216 k-points, bands at 68 k-points): 7.8 min on 32 vCPUs (AMD EPYC).", "Together these used 20 vCPU-hours."]}}